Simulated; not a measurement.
{"solid": "Cu2Al3", "about": "A crystal that was tested as a rival to conductors in their atomic layer deposition. It may be unstable, or no solid at these temperatures. It was relaxed from a database's structure, with no shaking. No other forms were searched, so this needn't be the lowest or the usual one.", "method": "Plane-wave PAW DFT, with no Hubbard U or spin–orbit coupling. rev-vdW-DF2 made the structures, and the other functionals are single points on those. Each energy had a search for lower electronic states, and is extrapolated to no smearing. optB88-vdW is close kin to rev-vdW-DF2, so their agreement shows little, and RPBE has no dispersion, which leaves layered and molecular crystals strained or unbound. Every functional's thermal terms come from rev-vdW-DF2's harmonic phonons (by phonopy), at a fixed volume, with no electronic, magnetic or configurational entropy. Melting, sublimation and other changes of phase are ignored.", "lab_check": "Against 26 measured enthalpies of formation of silicides and aluminides, the mean absolute error was 0.032 eV an atom (5.9% of the mean size) in rev-vdW-DF2, 0.046 (8.6%) in r²SCAN+rVV10, 0.049 (9.1%) in optB88-vdW and 0.026 (4.8%) in RPBE. In rev-vdW-DF2, 226 differences between them of over 0.1 eV an atom (0.29 on average) were 15% off, and 100% had the right sign. So rev-vdW-DF2 met our pass mark (0.07 eV an atom and 15%, with differences under 50% off and 85% right in sign). Other solids weren't checked.", "formation_in_eV_an_atom": {"from": "solid Cu and solid Al", "static_energy": {"rev-vdW-DF2": -0.168, "r²SCAN+rVV10": -0.188, "optB88-vdW": -0.182, "RPBE": -0.155}, "agreement_on_that": "The methods agree on the sign, and range over 0.03 eV an atom, or 19% of their mean.", "enthalpy_at_298_K": {"rev-vdW-DF2": -0.167, "r²SCAN+rVV10": -0.186, "optB88-vdW": -0.18, "RPBE": -0.154}, "free_energy_at_200_°C": {"rev-vdW-DF2": -0.164, "r²SCAN+rVV10": -0.183, "optB88-vdW": -0.177, "RPBE": -0.151}, "free_energy_at_300_°C": {"rev-vdW-DF2": -0.163, "r²SCAN+rVV10": -0.183, "optB88-vdW": -0.177, "RPBE": -0.15}, "free_energy_at_400_°C": {"rev-vdW-DF2": -0.162, "r²SCAN+rVV10": -0.182, "optB88-vdW": -0.176, "RPBE": -0.149}}, "in_rev-vdW-DF2": {"space_group": "P-3m1 (164)", "volume_in_Å³_an_atom": 14.84, "shortest_distances_in_Å": {"Al–Al": 2.818, "Al–Cu": 2.456, "Cu–Cu": 2.888}, "structure": {"cell": {"a_Å": 4.124, "b_Å": 4.124, "c_Å": 5.039, "alpha": 90.0, "beta": 90.0, "gamma": 120.0}, "fractional_positions": "Al 0.0000 0.0000 0.0000; Al 0.3333 0.6667 0.3505; Al 0.6667 0.3333 0.6495; Cu 0.3333 0.6667 0.8379; Cu 0.6667 0.3333 0.1621"}, "phonons": {"atoms_in_the_supercell": 40, "highest_in_cm⁻¹_with_no_LO–TO_splitting": 350, "zero_point_energy_in_eV_an_atom": 0.038, "entropy_at_298_K_in_J/K_a_mole_of_formula_units": 146.4}}, "run_times": ["rev-vdW-DF2 relaxation of a crystal (5 atoms): 6 s on 16 vCPUs (AMD EPYC).", "rev-vdW-DF2 single point, with a search for lower electronic states (5 atoms): 10 s on 16 vCPUs (AMD EPYC).", "r²SCAN+rVV10 single point, with a search for lower electronic states (5 atoms): 21 s on 16 vCPUs (AMD EPYC).", "optB88-vdW single point, with a search for lower electronic states (5 atoms): 11 s on 16 vCPUs (AMD EPYC).", "RPBE single point, with a search for lower electronic states (5 atoms): 7 s on 16 vCPUs (AMD EPYC).", "rev-vdW-DF2 forces for phonopy's finite displacements, in the DFT code (40 atoms): 32 s on 16 vCPUs (AMD EPYC)."]}